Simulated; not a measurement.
{"formula": "ZnInGaO4", "space_group": "R3m", "property": "a dopant's or impurity's charge states, levels and formation energy", "of": {"defect": "interstitial P"}, "series": ["Guests between the atoms in ZnInGaO4 (R3m)", "P between the atoms in different crystals"], "results": {"r²SCAN": {"method": {"name": "r²SCAN supercell at one k-point, searched from several starting structures in PBEsol, with more supplied afterwards, corrected for its size, and set against HSE06's band edges, with the energies of the states that are stable or nearly so from a larger supercell of 175 atoms", "program": "VASP 6.6.1 for the supercells and the alignment of the band edges, and our DFT code for the host's permittivities, gap in HSE06 and competing phases, with our own scripts for the search, the relaxations and the size correction", "known_error": "As it's run here, against 10 measured levels of interstitials (all in Si or Ge), this method was 0.08 eV off on average, or 7% of the gap (18% at worst), where guessing mid-gap is 27% off. Any that it didn't find in the gap (2) count as at its edge. That passed our mark. The tests of the method as it's run here weren't blind: the calculation, and our rules for which values count, were refined after results on those cases had been seen, though nothing was fitted to them. Formation energies were checked only for 8 interstitial 3d metals in Si, and were 0.43 eV (16%) from measured ones on average, and mostly too low.", "formation_energies": "They are VASP's, all lowered by 0.30 eV, which is our DFT code's difference from it on single points at a charge of +5, each with its own elements. That is because VASP's PAW files here are lighter. The codes' difference can change with the guest's valence and bonds, so at another charge most of that shift may not apply."}, "values": {"host_band_gap_in_HSE06_eV": 3.03, "stable_charges": [5, 3, 2], "further_charges_may_be_stable": true, "transition_levels": [{"charges": "+5/+3", "above_valence_band_eV": 2.11}, {"charges": "+3/+2", "above_valence_band_eV": null, "below_conduction_band_eV": null}], "formation_energy_with_fermi_level_at_valence_band_top_eV": {"+5": -8.12, "+4": -5.66, "+3": -3.91, "+2": null}, "formation_energy_with_fermi_level_in_mid_gap_eV": -0.55, "growth_for_these_energies": {"favours_the_defect": "most", "chemical_potentials_from_elements_at_0_K_eV": {"P": -1.35}, "in_equilibrium_with": ["the phases into which the crystal would decompose, in its place", "solid InO from Alexandria", "solid In₂O₃ from the Materials Project", "solid In₂O(PO₄) from the Materials Project"]}}, "bader_charges": {"method": "Bader's partition of r²SCAN's density in our DFT code, on VASP's structures and spins, in units of e. They are usually much smaller than formal charges.", "by_the_cell's_charge": {"+5": {"guest": 3.87, "nearest_neighbours": [{"element": "O", "count": 4, "mean_charge": -1.5, "in_the_perfect_crystal": -1.31}]}, "+3": {"guest": 3.88, "nearest_neighbours": [{"element": "O", "count": 4, "mean_charge": -1.52, "in_the_perfect_crystal": -1.31}]}}}, "second_code": {"method": "Our DFT code repeated the stable states in r²SCAN as single points on VASP's structures and spins, with its own PAW files and its own energies of the elements. It then searched each for a lower electronic state, with the spin free and the atoms held. The structures, the band edges, any change in a larger supercell and any hydrogen-like estimate are taken from the first calculation, so those aren't checked.", "levels_above_valence_band": {"(+5/+3)": {"VASP_eV": 2.11, "dft_eV": 2.15, "difference_as_percent_of_the_gap": 1.6}}, "formation_energy_from_the_elements_in_mid_gap": {"dft_eV": -1.9, "difference_as_percent": -18.5}, "search_by_charge": {"+5": "It found no state more than 0.05 eV lower.", "+3": "It found no state more than 0.05 eV lower."}}}, "HSE06": {"method": {"name": "HSE06 supercell at one k-point, with the atoms relaxed from where r²SCAN left them after a search in PBEsol, and from the structures that were supplied afterwards, and corrected for its size, with r²SCAN's changes of energy in a larger supercell of 175 atoms", "program": "Our DFT code, after the semilocal runs in VASP 6.6.1, with our own scripts for the search, the relaxations and the size correction", "known_error": "As it's run here, against 9 measured levels of interstitials (all in Si or Ge), this method was 0.13 eV off on average, or 12% of the gap (28% at worst), where guessing mid-gap is 26% off. Any that it didn't find in the gap (2) count as at its edge. That missed our pass mark, since it lacked over a fifth of the levels. It gave no value for 1 more. The tests of the method as it's run here weren't blind: the calculation, and our rules for which values count, were refined after results on those cases had been seen, though nothing was fitted to them."}, "values": {"host_band_gap_eV": 3.06, "stable_charges": null, "transition_levels": [{"charges": "+5/+3", "above_valence_band_eV": 2.25, "below_conduction_band_eV": 0.81}, {"charges": "+3/+2", "above_valence_band_eV": null, "below_conduction_band_eV": null}, {"charges": "+2/+1", "above_valence_band_eV": null, "below_conduction_band_eV": null}, {"charges": "+1/0", "above_valence_band_eV": null, "below_conduction_band_eV": null}]}}, "DD-RSH-CAM": {"method": {"name": "DD-RSH-CAM supercell at one k-point, with the atoms relaxed from where r²SCAN left them after a search in PBEsol, and from the structures that were supplied afterwards, and corrected for its size, with r²SCAN's changes of energy in a larger supercell of 175 atoms", "program": "Our DFT code, after the semilocal runs in VASP 6.6.1, with our own scripts for the search, the relaxations and the size correction", "known_error": "As it's run here, against 9 measured levels of interstitials (all in Si or Ge), this method was 0.23 eV off on average, or 20% of the gap (54% at worst), and mostly too high, where guessing mid-gap is 26% off. Any that it didn't find in the gap (2) count as at its edge. That missed our pass mark, since it lacked over a fifth of the levels. It gave no value for 1 more. The tests of the method as it's run here weren't blind: the calculation, and our rules for which values count, were refined after results on those cases had been seen, though nothing was fitted to them."}, "values": {"host_band_gap_eV": 4.49, "stable_charges": null, "transition_levels": [{"charges": "+5/+3", "above_valence_band_eV": 3.37, "below_conduction_band_eV": 1.11}, {"charges": "+3/+2", "above_valence_band_eV": null, "below_conduction_band_eV": null}, {"charges": "+2/0", "above_valence_band_eV": null, "below_conduction_band_eV": null}]}}}, "formation_energy_from_the_elements_in_mid_gap": {"about": "The guest comes from its element at 0 K, and any atom that it replaces returns to its own, so no compound limits their chemical potentials. The Fermi level is in the middle of HSE06's gap, and each method has its own lowest charge there. The elements have r²SCAN's structures and magnetic orders in each method, but for weak moments and moves worth under 0.05 eV, and any change that r²SCAN found in a larger supercell is added in each, unless the notes on HSE06 say otherwise. Unless it's noted otherwise, the r²SCAN and rev-vdW-DF2 values are VASP's, shifted by our DFT code's difference from it on single points in r²SCAN. The HSE06 value comes from the same code and supercells as its levels, with no dispersion forces. The rev-vdW-DF2 value comes from single points in VASP on r²SCAN's structures and spins, at each charge within 0.5 eV of the lowest in r²SCAN. HSE06's and rev-vdW-DF2's formation energies haven't been checked against measurements. The shift of VASP's values is 0.30 eV downwards.", "r²SCAN": {"program": "VASP, shifted towards our DFT code", "charge": 5, "energy_eV": -1.9}, "HSE06": {"program": "our DFT code", "charge": 5, "energy_eV": -2.15, "by_charge_with_fermi_level_at_valence_band_top_eV": {"+5": -9.79, "+3": -5.3}}, "rev-vdW-DF2": {"program": "VASP, shifted towards our DFT code", "charge": 5, "energy_eV": -1.55}, "agreement": {"on_the_sign": "they agree", "spread_eV": 0.6, "spread_as_percent_of_the_mean_size": 32}}, "explaining_quantities": {"about": "These are for the first supercell, and the charges that came out stable, except those whose energy is only an estimate. Each functional relaxes from the last one's structure, and stops once it's predicted to gain under 8 meV more (16 in r²SCAN, after its first step), so distances may be a few hundredths of an Å off its own minimum, or still the last one's. One k-point can split bonds that should be equal, by as much as 6% for a soft centre in a narrow gap, and so a splitting of that size doesn't show a real distortion. A guest's move off its site may be false too. Orbitals are Kohn–Sham ones at the supercell's one k-point, which misses the band edges, and count from that functional's own valence-band top with no correction for the cell's charge, so they aren't transition levels. The nearest atoms needn't all be bonded.", "host_band_edges_on_r²SCAN's_structure_with_the_mean_potentials_aligned": {"r²SCAN": {"valence_band_top_eV": 0.0, "conduction_band_bottom_eV": 1.76}, "HSE06": {"valence_band_top_eV": -0.96, "conduction_band_bottom_eV": 2.07}}, "host_static_permittivity_in_r²SCAN_principal_values": [9.4, 9.4, 13.0], "r²SCAN": {"moments_and_shares": "within VASP's atomic spheres", "by_charge": {"+5": {"no_atom_moved_in_this_functional": true, "nearest_atoms_Å": {"O": [1.53, 1.56, 1.56, 1.59]}, "largest_move_of_a_host_atom_Å": 2.56, "the_cell's_moment_μB": 0, "highest_filled_orbital": {"eV": -0.3, "percent_on_the_guest": 0}, "lowest_empty_orbital": {"eV": 2.4, "percent_on_the_guest": 0}}, "+3": {"no_atom_moved_in_this_functional": true, "nearest_atoms_Å": {"O": [1.55, 1.55, 1.55, 1.56]}, "largest_move_of_a_host_atom_Å": 4.51, "the_cell's_moment_μB": 0, "highest_filled_orbital": {"eV": 1.86, "percent_on_the_guest": 0}, "lowest_empty_orbital": {"eV": 2.94, "percent_on_the_guest": 0}}}}, "HSE06": {"moments_and_shares": "Hirshfeld's and Voronoi's, in our DFT code", "by_charge": {"+5": {"is_settled": false, "nearest_atoms_Å": {"O": [1.53, 1.56, 1.56, 1.58]}, "largest_move_of_a_host_atom_Å": 2.56, "the_cell's_moment_μB": 0, "highest_filled_orbital": {"eV": -0.23, "percent_on_the_guest": 0}, "lowest_empty_orbital": {"eV": 3.75, "percent_on_the_guest": 1}}, "+3": {"is_settled": false, "nearest_atoms_Å": {"O": [1.63, 1.65, 1.65, 1.8]}, "largest_move_of_a_host_atom_Å": 1.32, "the_cell's_moment_μB": 0, "highest_filled_orbital": {"eV": 1.59, "percent_on_the_guest": 24}, "lowest_empty_orbital": {"eV": 4.04, "percent_on_the_guest": 3}}}}, "DD-RSH-CAM": {"moments_and_shares": "Hirshfeld's and Voronoi's, in our DFT code", "by_charge": {"+5": {"is_settled": false, "nearest_atoms_Å": {"O": [1.52, 1.54, 1.54, 1.57]}, "largest_move_of_a_host_atom_Å": 2.57, "the_cell's_moment_μB": 0, "highest_filled_orbital": {"eV": -0.12, "percent_on_the_guest": 0}, "lowest_empty_orbital": {"eV": 5.24, "percent_on_the_guest": 0}}, "+3": {"is_settled": false, "nearest_atoms_Å": {"O": [1.53, 1.54, 1.54, 1.54]}, "largest_move_of_a_host_atom_Å": 4.5, "the_cell's_moment_μB": 0, "highest_filled_orbital": {"eV": 3.18, "percent_on_the_guest": 1}, "lowest_empty_orbital": {"eV": 5.63, "percent_on_the_guest": 0}}}}}, "structure": {"host": {"relaxed_in": "r²SCAN", "relaxed_by": "our DFT code", "cell": {"a": 3.311, "c": 25.765}, "sites": [["Zn", "3a", 0, 0, 0], ["In", "3a", 0, 0, 0.2157], ["Ga", "3a", 0, 0, 0.4317], ["O", "3a", 0, 0, 0.0977], ["O", "3a", 0, 0, 0.3553], ["O", "3a", 0, 0, 0.5074], ["O", "3a", 0, 0, 0.9235]], "starting_structure": "a calculated one from the Materials Project"}, "defect_in_r²SCAN": {"supercell_vectors_Å": [[-4.966, -8.601, 0.0], [4.966, -8.601, 0.0], [-1.655, -4.779, 8.588]], "the_16_nearest_atoms_from_the_guest_by_charge_Å": {"+5": [["O", 1.29, -0.74, 0.36], ["O", -1.29, -0.74, 0.48], ["O", 0.0, 1.48, 0.48], ["O", -0.17, 0.1, -1.58], ["Zn", -2.05, 1.18, -0.99], ["O", -0.02, 0.01, 2.68], ["Zn", 3.19, 0.06, 0.07], ["Zn", 1.54, -2.8, 0.07], ["Ga", -0.04, 1.9, 2.75], ["Ga", -1.66, -0.92, 2.75], ["Zn", 1.69, 2.91, 0.13], ["Zn", -1.68, -2.92, 0.13], ["Ga", 1.58, -0.91, 2.92], ["In", 0.02, 2.0, -3.01], ["In", -1.72, -1.02, -3.01], ["Zn", -3.68, -0.08, 0.23]], "+3": [["O", 1.22, -0.81, 0.49], ["O", 0.08, 0.07, -1.54], ["O", -0.06, 1.46, 0.52], ["O", -1.33, -0.74, 0.34], ["O", -0.25, -0.14, 2.61], ["In", -2.01, -1.09, -1.69], ["Zn", 3.09, -0.07, -0.07], ["Zn", 1.5, 2.76, -0.02], ["Ga", -0.26, 1.74, 2.62], ["Ga", 1.41, -1.04, 2.76], ["Zn", 1.41, -2.98, 0.01], ["Zn", -1.99, 2.85, 0.03], ["Ga", -1.88, -1.04, 2.75], ["In", -0.25, 1.84, -2.96], ["O", 3.01, -0.13, -2.0], ["O", 1.4, 2.74, -1.93]]}}}, "notes": {"on all the methods": ["Charges from +5 to −3 were calculated, in a supercell of 63 atoms whose images lie 9.9 Å apart. There, at one mean-value k-point, away from Γ, VASP relaxed 207 defect structures with PBEsol, and then, with r²SCAN, the best at each charge that the defect held. A relaxation stops, often at its first step in the second functional, once it is predicted to gain under 4 meV more in the first or 8 meV in the second (16 after its first step), and that gain is counted. One that runs out of steps may have up to 50 meV left. The size correction (after Kumagai and Oba) uses a static permittivity of 9.4 to 13.0 by axis. Of the structures in PBEsol, 120 began from random places, at charges of +5, +4, +3, +2 and +1, and 18 of these came to no usable end. An earlier best structure at each such charge was also relaxed further in PBEsol, towards a tolerance of 0.2 meV. Where PBEsol left other forms near the best there, the lowest few were relaxed in r²SCAN too. Last, twelve in PBEsol began from the best structure of a nearby charge. That stage, with its finds carried to nearby charges, lowered the first supercell's own state by 0.06 eV at +3. After all that, four more structures were supplied, since earlier runs suggested a lower state or a further stable charge. At +5 there was one that this study's own search had found and set aside, since atoms that it pushes outwards end in the far half of the first supercell. At +3 there was one that we had reached by relaxations, at this charge or others, from a starting structure with the guest in a host atom's place and that atom beside it. At +5 and +4 there were two that we had reached by relaxations, at this charge or others, from a structure that our searches by DFT had found for another guest in this crystal. Each was relaxed in r²SCAN in the first supercell and, if it was sound there, in the larger one, which decides. That lowered r²SCAN's own state by 0.66 eV at +5, 0.63 eV at +4 and 0.21 eV at +3. Each form that we had reached so was also tried in PBEsol at any nearby charge where it seemed promising, and only the best were supplied. A form that had been set aside was also relaxed in PBEsol at any nearby charges that the defect held, and was supplied there only if it then seemed likely to win.", "But for what was supplied, only its likeliest places and some random ones were calculated, so a lower one may have been missed.", "A guest that takes a host atom's site, and leaves that atom between the others, can count as this defect too, but the search often misses such forms. The values aren't compared with those of the two as separate defects, which may cost less.", "Only the nearest neighbours are listed, so longer bonds may be left out.", "Every value leaves out spin–orbit coupling, which in r²SCAN narrows the host's gap by 0.02 eV (1%).", "The host was relaxed with its symmetry kept. On a coarser k-mesh that both codes took, VASP's gap with the supercell's PAW files differs from our DFT code's in HSE06 by −0.051 eV (−1.7%), and in DD-RSH-CAM by −0.065 eV (−1.5%). The conduction-band bottom is set by our DFT code's gap, so depths below it from VASP's cells would change by as much against VASP's own.", "DD-RSH-CAM's share of exact exchange comes from the electronic permittivity in r²SCAN, and wasn't made self-consistent. Fitted to the screening in the random-phase approximation on r²SCAN's bands, its inverse range is 1.45 Å⁻¹.", "The search can still miss a lower structure. In 91 settled defects of a random sample, twelve further random starting structures at each charge that they held lowered the least energy at some Fermi level by over 0.1 eV in 11, in r²SCAN's first supercell. The median of those falls was 0.4 eV (17% of the gap), and the largest 1.9 eV. Counting unstable charges too, 27 of 424 states fell by over 0.1 eV. This record's search had one more round than was tested there, and how often that still misses a structure wasn't measured.", "At a charge of +3, the search's last stage replaced its earlier state, for a gain of under 0.5 eV. That earlier state could still be the lower in a larger supercell or a hybrid.", "To scale any error here, 0.1 eV is 3.3% of this crystal's gap in HSE06. The tests and other runs of ours that the methods' notes cite mostly used earlier builds of the programs."], "on r²SCAN": ["Aligned by the mean electrostatic potential, HSE06's valence-band top lies 0.96 eV below r²SCAN's, and its conduction-band bottom 0.32 eV above r²SCAN's, whose gap is 1.76 eV with the supercell's settings. Unless it is said below, a deep level stays put while those edges move, so its depth changes by that edge's shift.", "With r²SCAN, VASP also relaxed the states that are stable or nearly so in a larger supercell, of 175 atoms whose images lie 12.8 Å apart, and corrected them likewise. That changed their energies by −0.06 eV at +5, 0.00 eV at +4, −0.57 eV at +3 and −0.20 eV at +1. The results include those changes, while the structures are the first cell's. Any other charge takes the change of the nearest one that was repeated. Counting from the valence-band top, the first cell alone gave (+5/+3) at 2.36 eV; (+3/+2) not settled; (+2/+1) not settled; (+1/0) not settled. A still larger cell might move (+5/+3) by up to as much again, either way.", "The level (+5/+3) takes more than one electron at once (negative U), and there the charge +4 lies 0.35 eV higher. The level (+3/+2) isn't settled: at a charge of +2, no state was found that holds its electron, but with a calculated band mass of 0.23 free-electron masses that would be bound too tightly for a hydrogen-like model. It isn't known whether the defect can turn negative.", "At a charge of +3, it has 4 O at 1.55 Å, and one Zn atom has moved 4.5 Å away from it. At a charge of +5, it has 4 O at 1.53 to 1.59 Å, and one Zn atom has moved 2.6 Å away from it.", "At a charge of +1 it or the atoms near it can rearrange, but the best such structure that was found misses being stable by 0.57 eV where it comes nearest: it has 2 O at 1.64 to 1.74 Å.", "These energies put the crystal 22 meV per atom above its competing phases of other formulas, which is within the functional's error, so it is taken as level with them, which narrows the chemical potentials' range or fixes them. From its element at 0 K, whatever else that would form, it costs 1.35 eV less.", "The following capture's numbers are only for information, and aren't settled, since a carrier has a wide orbital, which so small a cell confines. At a charge of +3 the defect can capture a hole from the valence-band top, which frees 1.76 eV. Its luminescence isn't settled, since its relaxation energy depends too much on the supercell. The atoms then rearrange, by 34.2 amu^½ Å in mass-weighted distance. An atom moves by 1.5 Å or more, even to the nearest copy of the final structure. Any error in HSE06's gap passes into these energies. So this capture's relaxation may include a step from one well to another, which one pair of parabolas doesn't describe, and no phonon energy, Huang–Rhys factor, barrier or width is given. This capture is at the level (+4/+3), 1.76 eV above the valence-band top and 1.27 eV below the conduction-band bottom. That isn't among the levels above, since the state at a charge of +4 misses being stable by 0.35 eV where it comes nearest. In that state, with one unpaired electron, it has 4 O at 1.53 to 1.59 Å, and one Zn atom has moved 2.6 Å away from it.", "At a charge of +5 the correction for the cell's size is 5.2 eV. It takes the charge as a point, and hasn't been tested here at so high a charge, so what rests on that state is less sure than usual.", "These further numbers aren't settled. By r²SCAN's own states, at +5, +4, +3, +2, +1, 0 and −1, the metastable (+2/+1) lies 0.36 eV below the conduction-band bottom, (+3/+2) lies 0.56 eV inside the conduction band and (+1/0) lies 0.74 eV inside the conduction band.", "Whether a charge more negative than +2 is stable isn't known, since that turns on an energy that this method can't give.", "These numbers aren't settled, and are only for information. With the Fermi level at the valence-band top, the formation energy came out at −1.13 eV or less at a charge of +2, 1.79 eV or less at +1, 4.78 eV or less at 0 and 9.41 eV at −1. A bound isn't a run's energy, but that of the next charge with a weakly bound carrier added.", "O₂ is taken as no richer than at 1000 K and 1 bar, and all else is at 0 K. With the Fermi level less than 1.62 eV above the valence-band top its energy is below zero, so it would form until it had pushed the Fermi level back.", "The size correction reaches 5.2 eV in the first supercell, so the energy at a charge of +5, +4 and +3 is less sure. HSE06 often makes so wide a gap too narrow, by a few tenths of an eV or, in the widest, by over 2 eV, so levels may lie further from one edge or both than is given, and one just inside the true gap may be missed. The edges' error also passes into the formation energies of charged states, and of those with a shallow or localised carrier.", "The chemical potentials rest on energies at 0 K in r²SCAN, by our DFT code, of the elements, the host and any competing phases, each relaxed within its symmetry and searched for lower magnetic states in small cells. Those phases were picked from lists of known and predicted crystals by earlier calculations and learned potentials' estimates, so one may have been missed. Unmeasured cells that seem to be only the host with a little of the guest weren't counted.", "The potentials depend on a compound of which our lists have no measured structure. If it isn't really so stable, the defect would usually cost less.", "Between the charges +5 and +3 this P's Bader charge changes by only 0.01 e, so the carriers that make that difference probably lie mostly on the host's atoms.", "At a charge of +5 it has in effect taken one Zn's site in the first supercell, so the atom without a site is the host's.", "At a charge of +3 it has pushed one Zn so far that it may have taken that atom's site, and left that atom as the interstitial. The two may then cost less apart."], "on HSE06": ["Our DFT code then relaxed the perfect cell and twelve of the defect's structures in HSE06, on the same lattice. The perfect cell's atoms moved by up to 0.01 Å, which gained 0.02 eV, and the defect's structures were given the same moves beforehand. The valence-band top and the gap of 3.06 eV are HSE06's by our DFT code for the crystal's own cell, whose atoms were relaxed likewise, but on a k-mesh and with its symmetry kept. That widened the gap by 0.03 eV.", "At each structure's end our DFT code searched for a lower electronic state, with the net spin free. The atoms were held in that search, so it can miss a state that is lower only once they have moved. For the states that count it found none more than 0.03 eV lower.", "Last, this hybrid relaxed the defect straight from each supplied structure. At +5 that gave the state that counts, whose gain on relaxing is from there. At +3 that gave no clearly lower state that is counted. At +4 that came to no usable end.", "With r²SCAN, VASP also relaxed the states that are stable or nearly so in a larger supercell, of 175 atoms whose images lie 12.8 Å apart, and corrected them likewise. That changed their energies by −0.06 eV at +5, 0.00 eV at +4, −0.57 eV at +3 and −0.20 eV at +1. HSE06 wasn't run in that cell, and its energies at those charges are given the same changes. A still larger cell might move a level by up to as much again, either way. Any other charge takes the change of the nearest one that was repeated. But the hybrid's state takes −0.28 eV at +4 and −0.41 eV at +3 instead, which is r²SCAN's change for another of its structures or spins.", "As the Fermi level rises through the gap, the defect's charge seems to go from +5 to +3, then +2, then +1, then 0. (+5/+3) lies 2.25 eV above the valence-band top and 0.81 eV below the conduction-band bottom. It takes more than one electron at once (negative U), and there the charge +4 lies 0.50 eV higher. (+3/+2) isn't settled: at a charge of +2, no state was found that holds its electron, but with a calculated band mass of 0.23 free-electron masses that would be bound too tightly for a hydrogen-like model. (+2/+1) isn't settled: at a charge of +2, no state was found that holds its electron, but with a calculated band mass of 0.23 free-electron masses that would be bound too tightly for a hydrogen-like model. (+1/0) isn't settled: at a charge of +1, a further electron may well be held like the one before it, but this method can't show by how much. It isn't known whether the defect can turn negative.", "Counting from the valence-band top, the study from r²SCAN's energies, in HSE06's gap of 3.03 eV on r²SCAN's structure, has (+5/+3) at 2.11 eV; (+3/+2) not settled; (+2/+1) not settled; (+1/0) not settled. Not all of that study's levels are settled.", "At a charge of +3, it has 4 O at 1.63 to 1.80 Å, and one In atom has moved 1.3 Å away from it. At a charge of +5, it has 4 O at 1.53 to 1.58 Å, and one Zn atom has moved 2.6 Å away from it.", "At a charge of +1 it can rearrange, but the best such structure that was found misses being stable by 0.58 eV where it comes nearest: it has 2 O at 1.64 to 1.71 Å.", "The defect's own relaxation in HSE06 gained 0.04 eV at +5, 0.04 eV at +4, 0.05 eV at +3, 0.03 eV at +2, 0.04 eV at +1, 0.04 eV at 0 and 0.03 eV at −1.", "At a charge of +5 the correction for the cell's size is 3.7 eV. It takes the charge as a point, and hasn't been tested here at so high a charge, so what rests on that state is less sure than usual.", "These further numbers aren't settled. Another state at a charge of +2 isn't counted, since some of the charge is in a band. If it is counted, then by HSE06's own states, at +5, +4, +3, +2, +1, 0 and −1, the metastable (+2/+1) lies 0.19 eV below the conduction-band bottom, (+3/+2) lies 0.41 eV inside the conduction band and (+1/0) lies 1.16 eV inside the conduction band. The energy of so spread an electron depends on the cell. At its one k-point, the perfect crystal's lowest empty level lies 0.99 eV above the conduction-band bottom, and the electron gains up to 0.18 eV by exchange with itself.", "HSE06 often makes so wide a gap too narrow, by a few tenths of an eV or, in the widest, by over 2 eV, so levels may lie further from one edge or both than is given, and one just inside the true gap may be missed.", "At a charge of +5 it has in effect taken one Zn's site in the first supercell, so the atom without a site is the host's."], "on DD-RSH-CAM": ["Our DFT code then relaxed the perfect cell and twelve of the defect's structures in DD-RSH-CAM, on the same lattice. The perfect cell's atoms moved by up to 0.02 Å, which gained 0.06 eV, and the defect's structures were given the same moves beforehand. The valence-band top and the gap of 4.49 eV are DD-RSH-CAM's by our DFT code for the crystal's own cell, whose atoms were relaxed likewise, but on a k-mesh and with its symmetry kept. That widened the gap by 0.06 eV. DD-RSH-CAM's share of exact exchange falls from 100% at short range to 24% at long range, which is the inverse of the crystal's electronic permittivity, and is half way between at 0.3 Å.", "At each structure's end our DFT code searched for a lower electronic state, with the net spin free. The atoms were held in that search, so it can miss a state that is lower only once they have moved. For the states that count it found none more than 0.03 eV lower.", "Last, this hybrid relaxed the defect straight from each supplied structure. At +5 and +3 that gave the state that counts, whose gain on relaxing is from there. At +4 that came to no usable end.", "With r²SCAN, VASP also relaxed the states that are stable or nearly so in a larger supercell, of 175 atoms whose images lie 12.8 Å apart, and corrected them likewise. That changed their energies by −0.06 eV at +5, 0.00 eV at +4, −0.57 eV at +3 and −0.20 eV at +1. DD-RSH-CAM wasn't run in that cell, and its energies at those charges are given the same changes. A still larger cell might move a level by up to as much again, either way. Any other charge takes the change of the nearest one that was repeated. But the hybrid's state takes −0.28 eV at +4 instead, which is r²SCAN's change for another of its structures or spins.", "As the Fermi level rises through the gap, the defect's charge seems to go from +5 to +3, then +2, then 0. (+5/+3) lies 3.37 eV above the valence-band top and 1.11 eV below the conduction-band bottom. It takes more than one electron at once (negative U), and there the charge +4 lies 0.26 eV higher. (+3/+2) isn't settled: at a charge of +2, no state was found that holds its electron, but with a calculated band mass of 0.23 free-electron masses that would be bound too tightly for a hydrogen-like model. Whatever that state's energy, the charges +3 and +1 cross 4.35 eV above the valence-band top and 0.13 eV below the conduction-band bottom. (+2/0) isn't settled: at a charge of +2, no state was found that holds its electron, but with a calculated band mass of 0.23 free-electron masses that would be bound too tightly for a hydrogen-like model. No negative state was found to be stable in the gap.", "Counting from the valence-band top, the study from r²SCAN's energies, in HSE06's gap of 3.0 eV, has (+5/+3) at 2.11 eV; (+3/+2) not settled; (+2/+1) not settled; (+1/0) not settled. That puts (+5/+3) 0.92 eV below HSE06's conduction-band bottom. Not all of that study's levels are settled.", "At a charge of +1, it has 2 O at 1.63 to 1.67 Å, and one O atom has moved 0.7 Å towards it. At a charge of +3, it has 4 O at 1.54 Å, and one Zn atom has moved 4.5 Å away from it. At a charge of +5, it has 4 O at 1.52 to 1.57 Å, and one Zn atom has moved 2.6 Å away from it.", "The defect's own relaxation in DD-RSH-CAM gained 0.14 eV at +5, 0.17 eV at +4, 0.19 eV at +3, 0.11 eV at +2, 0.11 eV at +1, 0.09 eV at 0 and 0.08 eV at −1.", "The following capture's numbers are only for information, and aren't settled, since one of its two states isn't counted as stable. At a charge of +3 the defect can capture a hole from the valence-band top, which frees 3.11 eV. Its luminescence isn't settled, since a carrier has a wide orbital, which in so small a cell gains too much by exchange with itself, so these numbers are only for information. Of that relaxation, 0.32 eV is the correction for the cell's size, mostly for the ions' polarisation beyond it. The motion and its forces are only those within the cell. An atom moves by 1.5 Å or more, even to the nearest copy of the final structure. Any error in DD-RSH-CAM's gap passes into these energies. So this capture's relaxation may include a step from one well to another, which one pair of parabolas doesn't describe, and no phonon energy, Huang–Rhys factor, barrier or width is given. This capture is at the level (+4/+3), 3.11 eV above the valence-band top and 1.37 eV below the conduction-band bottom. That isn't among the levels above, since the state at a charge of +4 misses being stable by 0.26 eV where it comes nearest. In that state, with one unpaired electron, it has 4 O at 1.53 Å, and one In atom has moved 0.9 Å away from it.", "At a charge of +5 the correction for the cell's size is 3.7 eV. It takes the charge as a point, and hasn't been tested here at so high a charge, so what rests on that state is less sure than usual.", "These further numbers aren't settled. Another state at a charge of +2 isn't counted, since some of the charge is in a band. If it is counted, then by DD-RSH-CAM's own states, at +5, +4, +3, +2, +1, 0 and −1, (+3/+2) lies 0.16 eV inside the conduction band. The energy of so spread an electron depends on the cell. At its one k-point, the perfect crystal's lowest empty level lies 1.03 eV above the conduction-band bottom, and the electron gains up to 0.48 eV by exchange with itself.", "In our tests on oxides of Zn, Cd or main-group metals, DD-RSH-CAM's gap was usually wider than the measured one, in nine of them by 0.7 eV on average. So this gap may be too wide, and levels may lie nearer one edge or both than is given.", "At a charge of +3 and +5 it has pushed one Zn so far that it may have taken that atom's site, and left that atom as the interstitial. The two may then cost less apart."]}, "run_times": ["HSE06 single point, with a search for lower states, in our DFT code (63 atoms): 171 s on 8 vCPUs (AMD EPYC).", "HSE06 relaxation, with a search for lower states, in our DFT code, 2 runs (63 to 64 atoms): 124 to 448 s each on 8 vCPUs (AMD EPYC).", "HSE06 band edges of the host in our DFT code (7 atoms): 11 s on 16 vCPUs (AMD EPYC).", "HSE06 relaxation of the host's own cell in our DFT code (7 atoms): 36 s on 8 vCPUs (AMD EPYC).", "HSE06 band edges of the host in our DFT code (7 atoms): 19 s on 8 vCPUs (AMD EPYC).", "HSE06 relaxation, with a search for lower states, in our DFT code, 6 runs (64 atoms): 14 to 25 s each on one H200.", "HSE06 relaxation, with a search for lower states, in our DFT code, 5 runs (64 atoms): 17 to 22 s each on one H100.", "DD-RSH-CAM single point, with a search for lower states, in our DFT code (63 atoms): 296 s on 8 vCPUs (AMD EPYC).", "DD-RSH-CAM relaxation, with a search for lower states, in our DFT code, 2 runs (63 to 64 atoms): 214 to 687 s each on 8 vCPUs (AMD EPYC).", "DD-RSH-CAM band edges of the host in our DFT code (7 atoms): 19 s on 16 vCPUs (AMD EPYC).", "DD-RSH-CAM relaxation of the host's own cell in our DFT code (7 atoms): 60 s on 8 vCPUs (AMD EPYC).", "DD-RSH-CAM band edges of the host in our DFT code (7 atoms): 63 s on 8 vCPUs (Intel Xeon).", "DD-RSH-CAM relaxation, with a search for lower states, in our DFT code, 6 runs (64 atoms): 23 to 34 s each on one H100.", "DD-RSH-CAM relaxation, with a search for lower states, in our DFT code, 6 runs (64 atoms): 20 to 34 s each on one H200.", "DD-RSH-CAM single point, with a search for lower states, in our DFT code (64 atoms): 23 s on one H100.", "HSE06 single point of a reference in our DFT code (4 atoms): 20 s on 8 vCPUs (AMD EPYC).", "r²SCAN single point, with a search for lower states, in our DFT code, 3 runs (63 to 64 atoms): 30 to 56 s each on 8 vCPUs (AMD EPYC, AMD EPYC 9755).", "r²SCAN single point of a reference in our DFT code (4 atoms): 3 s on 8 vCPUs (AMD EPYC)."]}